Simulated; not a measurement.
{"formula": "Ti2PdZn5", "space_group": "I4/mmm", "property": "electric field gradients and quadrupole couplings", "method": {"name": "r²SCAN", "program": "our DFT code", "known_error": "In our tests on 74 crystals, none a known magnet or with a U, 83 quadrupole couplings lay typically 10% from the measured ones, but small ones can be far off, and in four salts with nearly degenerate d orbitals Fe's Mössbauer splittings were mostly 1.6 to 3 times too large."}, "notes": ["The gradients are for atoms at rest. Vzz is the tensor's principal value of largest size. A coupling is the size of eQVzz/h, for the isotope's tabulated quadrupole moment Q (Stone, IAEA, INDC(NDS)-0833, 2021). A site's number counts its element's sites in the structure's order.", "The gradient at Pd is what is left of large parts that cancel. In our repeats of gradients over 0.3 × 10²¹ V/m² that passed our other checks, our DFT code's and VASP's sizes differed by over a quarter at 3 of 36 sites of Pd and 12 of 55 of Pt.", "The gradients are those of the magnetic state, whose order, uneven filling of the orbitals or slight distortion can give a site a gradient or an asymmetry that the structure's symmetry forbids. Where it makes a site's atoms differ, the largest is given. An NQR line leaves out the hyperfine field of that order, which would split it.", "The remaining notes are on the crystal's structure and ground state.", "r²SCAN can give a metal moments that are too large, or that the real one lacks, and can choose the wrong order."], "caution": "Some of these results are doubtful; see the notes after them.", "structure": {"cell": {"a": 3.901, "c": 15.353}, "sites": [["Ti", "4e", 0, 0, 0.2444], ["Pd", "2a", 0, 0, 0], ["Zn", "2b", 0, 0, 0.5], ["Zn", "8g", 0, 0.5, 0.12]], "relaxed_in": "r²SCAN", "starting_structure": "a calculated one from the Alexandria database"}, "values": {"sites": {"Ti": {"Vzz_1e21_V_per_m2": 1.29, "asymmetry": 0.0, "isotope": "49Ti", "quadrupole_coupling_size_MHz": 7.72, "highest_NQR_line_MHz": 1.66}, "Pd": {"Vzz_1e21_V_per_m2": -2.33, "asymmetry": 0.0, "isotope": "105Pd", "quadrupole_coupling_size_MHz": 37.2, "highest_NQR_line_MHz": 11.2}, "Zn1": {"Vzz_1e21_V_per_m2": 3.4, "asymmetry": 0.0, "Vzz_axis": "along c", "isotope": "67Zn", "quadrupole_coupling_size_MHz": 10.0, "highest_NQR_line_MHz": 3.01}, "Zn2": {"Vzz_1e21_V_per_m2": -2.57, "asymmetry": 0.99, "isotope": "67Zn", "quadrupole_coupling_size_MHz": 7.57, "highest_NQR_line_MHz": 2.01}}}, "ground_state": {"method": "r²SCAN", "program": "our DFT code", "energy_above_hull_meV_per_atom": 45, "magnetic_order": "antiferromagnetic"}, "notes_on_the_results": {"notes": ["At Ti and Pd, a coarser mesh of k-points may change the gradient by up to a quarter, or by 0.04 × 10²¹ V/m² where it is small.", "Where the asymmetry is near 1, Vzz's sign and axis say little."]}, "run_times": {"this_property": ["Our DFT code, r²SCAN single point with electric field gradients, 2 runs (16 atoms, spin-polarised): 32 s (392 k-points) and 41 s (768 k-points) on 16 vCPUs (AMD EPYC)."]}}